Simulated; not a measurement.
{"formula": "Cs2Cu3InF12", "space_group": "C2/m", "property": "band gap", "method": {"name": "HSE06, without phonons or spin–orbit coupling", "program": "dft", "known_error": "In our tests HSE06 left no gap in two magnets that are measured to have one of about 1 eV or more."}, "notes": ["The calculation keeps the crystal's symmetry, so it could miss a gap that needs orbitals or charges to order, or atoms to pair.", "The remaining notes are on the crystal's structure and ground state.", "Without a U, r²SCAN can turn an insulating oxide or halide with moments into a metal.", "r²SCAN can give a metal moments that are too large, or that the real one lacks, and can choose the wrong order."], "caution": "The crystal's structure or ground state is in some doubt; see the notes after the results.", "structure": {"cell": {"a": 12.376, "b": 7.368, "c": 7.582, "beta": 124.62}, "sites": [["Cs", "4i", 0.3902, 0, 0.6593], ["Cu", "2a", 0, 0, 0], ["Cu", "4e", 0.25, 0.25, 0], ["In", "2c", 0, 0, 0.5], ["F", "4i", 0.0939, 0, 0.3501], ["F", "4i", 0.3095, 0, 0.0299], ["F", "8j", 0.119, 0.1881, 0.0458], ["F", "8j", 0.1251, 0.2144, 0.6907]], "relaxed_in": "r²SCAN", "starting_structure": "a calculated one from the Alexandria database"}, "values": {"band_gap_eV": 0.0}, "ground_state": {"method": "r²SCAN", "program": "dft", "energy_above_hull_meV_per_atom": 0, "band_gap_eV": 0.0, "magnetic_order": "antiferromagnetic"}, "notes_on_the_results": {"notes": ["The bands touch, cross or nearly do, so any gap is under 0.05 eV.", "The band edges aren't followed once the gap has closed, so how far the bands overlap or have crossed is unknown.", "The remaining notes are on the crystal's structure and ground state.", "The crystal's relaxation began in space group R-3m with 18 atoms in the primitive cell, and didn't keep that symmetry.", "Against the structure on which the magnetic orders were first compared, the lowest one's relaxation strains the crystal by up to 2.4% and shifts atoms by up to 0.19 Å."]}, "run_times": {"this_property": ["HSE06 single point with band energies, 2 runs (36 atoms, 30 k-points, bands at 5 k-points, spin-polarised): 2.0 to 2.7 min each on 32 vCPUs (Intel Xeon).", "PBEsol+U single point, 2 runs (36 atoms, 4 k-points, spin-polarised): 20 s each on 4 vCPUs (Intel Xeon).", "PBEsol+U search for the lowest filling of the orbitals (36 atoms, 4 k-points, spin-polarised, light settings): 3.9 min on 4 vCPUs (Intel Xeon).", "Together these used 2.8 vCPU-hours."]}}